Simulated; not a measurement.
{"material": "amorphous Ti₀.₇Hf₀.₃O₁.₇₁N₀.₁₉ on InGaP₂", "family": "amorphous insulators on silicon, germanium and other cubic channels", "design": {"channel": "InGaP2", "host": "Ti", "guest": "Hf", "share": 0.3, "nitrogen": 0.1}, "what": "one periodic stack of amorphous Ti₀.₇Hf₀.₃O₁.₇₁N₀.₁₉ and InGaP₂(001), with two interfaces", "formula": "Ga24Hf14In24Ti32N10O89P40", "method": "A stack is periodic, with two abrupt interfaces on InGaP₂(001), and has no native oxide, interlayer, hydrogen or fixed charge. Both of the channel's faces end in Ga and In. The insulator has just enough extra anions to take the electrons of the faces' cut bonds. The channel is an unstrained, ordered cell of eight atoms, and not a random alloy. The insulator was melted and quenched between the faces by the learned potential PET-MAD, with every mass set to 25 u, under restraints that keep the channel whole, its back bonds free of anions, the anions apart and the film unpolarised. Then r²SCAN relaxed it for up to about eight steps at one k-point, with the channel's inner planes held, and lined up the two sides by the potentials at their atoms. The insulator's edges are medians over 6 cells of the glass alone, which PET-MAD quenched and r²SCAN relaxed. They are from PBE0 with 1/ε∞ of exact exchange, in one snapshot of PET-MAD's zero-point and 300 K vibrations. The channel's edges are HSE06's at r²SCAN's lattice, with the valence edge raised as spin–orbit coupling raises r²SCAN's. The code is our DFT code, but for the channel's lattice and spin–orbit shift and the glass's ε∞, which are VASP's.", "check_against_measurements": {"summary": "This method failed its check, against internal photoemission from one group on 12 channels and photoemission from seven groups on silicon. Between channels, a change in the insulator's conduction edge over the channel's valence edge was 0.68 eV off (root mean square), where 0.5 was allowed and predicting no change gives 0.70. A change of insulator was 0.69 eV off for electrons, against 0.64, and 0.87 for holes, against 0.92. Without silica, both were about twice as far off as predicting no change. Against internal photoemission, the conduction edges of insulators other than silica lay 0.5 eV too low on silicon, on average, and 0.5 eV too high on germanium. Barriers for holes were 0.7 eV too high on average, and Al₂O₃'s and HfO₂'s on silicon 0.9 to 2.3 eV too high. Nine of the alloy channels weren't compared, SiGe among them. The channel's gap, which the barrier for electrons subtracts, is unchecked, as are the density, the permittivity and the bonds.", "properties": {}}, "caveats": ["The potential feels no long-range field, and it sets where the ions near the interface end up, and so the interface's dipole. Melting eight pairs again in r²SCAN moved their mean barriers by up to 0.7 eV, and the standard errors leave that out.", "A stack has a gap if r²SCAN gives it over 0.3 eV at its one k-point. The others are averaged in, and the mean is unsound if they are the majority.", "By our own rule, a cell is partly crystallised if its cations' strongest Bragg peak is over half a perfect crystal's. Glassy ones have 0.15 to 0.4 of it, and some lie between.", "The hybrid's gaps of these glasses can miss those of real films by about 2 eV either way. Silica's is 9.9 eV against a measured 8.9 (Afanas'ev and Stesmans, 2000)."], "this_stack": {"electron_barrier_ev": 0.664, "hole_barrier_ev": 1.84, "r2scan_gap_at_one_k_point_ev": 1.733}, "mean_of_all_stacks": {"electron_barrier_ev": 0.681, "hole_barrier_ev": 1.821, "percent_with_a_gap": 100.0}, "partly_crystallised": false, "strongest_bragg_peak_of_the_cations": 0.281, "mean_atom_of_the_channel_faces": {"bonds_to_insulator_anions": 2.188, "bonds_to_insulator_cations": 0.25, "bonds_along_the_face": 0.0, "share_with_under_four_bonds": 0.0}, "largest_force_left_ev_angstrom": 0.276, "quench_ps": 14.7, "structure_from_learned_potential": {"lattice_angstrom": [[11.355, 0.0, 0.0], [0.0, 11.355, 0.0], [0.0, 0.0, 30.773]], "sites_fractional": [["Ga", 0.9844, 0.968, 0.4629], ["In", 0.2831, 0.2829, 0.4656], ["Ga", 0.0066, 0.4854, 0.4631], ["In", 0.2799, 0.7742, 0.4552], ["Ga", 0.5319, 0.0105, 0.4567], ["In", 0.7768, 0.2453, 0.4659], ["Ga", 0.5124, 0.5072, 0.4611], ["In", 0.7651, 0.7452, 0.4694], ["P", 0.1296, 0.3777, 0.415], ["P", 0.3981, 0.1366, 0.4183], ["P", 0.1164, 0.872, 0.4151], ["P", 0.3962, 0.6268, 0.414], ["P", 0.6276, 0.3706, 0.4202], ["P", 0.902, 0.1228, 0.4151], ["P", 0.6295, 0.8662, 0.4156], ["P", 0.8922, 0.6214, 0.4197], ["Ga", 0.0079, 0.2535, 0.3697], ["In", 0.2556, 0.01, 0.3711], ["Ga", 0.9999, 0.7462, 0.3697], ["In", 0.2536, 0.5059, 0.3684], ["Ga", 0.5072, 0.2548, 0.3699], ["In", 0.7562, 0.0036, 0.3703], ["Ga", 0.508, 0.756, 0.3684], ["In", 0.7537, 0.5023, 0.3712], ["P", 0.1144, 0.125, 0.3229], ["P", 0.3856, 0.375, 0.3229], ["P", 0.1144, 0.625, 0.3229], ["P", 0.3856, 0.875, 0.3229], ["P", 0.6144, 0.125, 0.3229], ["P", 0.8856, 0.375, 0.3229], ["P", 0.6144, 0.625, 0.3229], ["P", 0.8856, 0.875, 0.3229], ["Ga", 0.0, 0.0, 0.2767], ["In", 0.25, 0.25, 0.2767], ["Ga", 0.0, 0.5, 0.2767], ["In", 0.25, 0.75, 0.2767], ["Ga", 0.5, 0.0, 0.2767], ["In", 0.75, 0.25, 0.2767], ["Ga", 0.5, 0.5, 0.2767], ["In", 0.75, 0.75, 0.2767], ["P", 0.1144, 0.375, 0.2306], ["P", 0.3856, 0.125, 0.2306], ["P", 0.1144, 0.875, 0.2306], ["P", 0.3856, 0.625, 0.2306], ["P", 0.6144, 0.375, 0.2306], ["P", 0.8856, 0.125, 0.2306], ["P", 0.6144, 0.875, 0.2306], ["P", 0.8856, 0.625, 0.2306], ["Ga", 0.0, 0.25, 0.1845], ["In", 0.25, 0.0, 0.1845], ["Ga", 0.0, 0.75, 0.1845], ["In", 0.25, 0.5, 0.1845], ["Ga", 0.5, 0.25, 0.1845], ["In", 0.75, 0.0, 0.1845], ["Ga", 0.5, 0.75, 0.1845], ["In", 0.75, 0.5, 0.1845], ["P", 0.1144, 0.125, 0.1384], ["P", 0.3856, 0.375, 0.1384], ["P", 0.1144, 0.625, 0.1384], ["P", 0.3856, 0.875, 0.1384], ["P", 0.6144, 0.125, 0.1384], ["P", 0.8856, 0.375, 0.1384], ["P", 0.6144, 0.625, 0.1384], ["P", 0.8856, 0.875, 0.1384], ["Ga", 0.0032, 0.9987, 0.0915], ["In", 0.25, 0.2502, 0.0881], ["Ga", 0.0032, 0.49, 0.092], ["In", 0.2507, 0.751, 0.0929], ["Ga", 0.4976, 0.0027, 0.0912], ["In", 0.7554, 0.2451, 0.0889], ["Ga", 0.4952, 0.5035, 0.0938], ["In", 0.7492, 0.7486, 0.0924], ["P", 0.1134, 0.3765, 0.04], ["P", 0.3855, 0.1185, 0.0404], ["P", 0.1223, 0.8773, 0.0453], ["P", 0.3858, 0.6289, 0.047], ["P", 0.6044, 0.3774, 0.0492], ["P", 0.9007, 0.1218, 0.0412], ["P", 0.6121, 0.8743, 0.0452], ["P", 0.89, 0.6194, 0.0486], ["Ga", 0.0365, 0.2263, 0.9887], ["In", 0.2592, 0.9834, 0.9908], ["Ga", 0.0094, 0.7426, 0.0057], ["In", 0.2447, 0.5218, 0.9969], ["Ga", 0.4688, 0.2841, 0.0018], ["In", 0.7748, 0.9724, 0.0043], ["Ga", 0.4824, 0.7653, 0.9998], ["In", 0.7549, 0.4883, 0.0077], ["O", 0.9042, 0.5726, 0.8086], ["O", 0.1066, 0.4044, 0.813], ["N", 0.0858, 0.3549, 0.6632], ["O", 0.2209, 0.3712, 0.9043], ["O", 0.3807, 0.7354, 0.6377], ["O", 0.8781, 0.3641, 0.8699], ["O", 0.8357, 0.3321, 0.99], ["O", 0.0669, 0.8672, 0.9109], ["O", 0.1286, 0.1001, 0.9608], ["O", 0.1806, 0.5874, 0.596], ["O", 0.2363, 0.1312, 0.8043], ["Ti", 0.0726, 0.4729, 0.6138], ["Ti", 0.5443, 0.0703, 0.6692], ["O", 0.6171, 0.9203, 0.6595], ["O", 0.9376, 0.5612, 0.6059], ["Ti", 0.8009, 0.0134, 0.531], ["O", 0.634, 0.4993, 0.7792], ["Ti", 0.3435, 0.129, 0.8472], ["O", 0.7324, 0.2122, 0.9179], ["Ti", 0.5938, 0.666, 0.5469], ["N", 0.7553, 0.8925, 0.8579], ["O", 0.9005, 0.068, 0.7572], ["O", 0.0929, 0.5808, 0.5019], ["O", 0.2482, 0.7319, 0.8791], ["O", 0.0277, 0.8178, 0.7201], ["Ti", 0.7417, 0.0592, 0.8911], ["O", 0.0705, 0.1927, 0.8574], ["Hf", 0.3251, 0.0011, 0.7557], ["Ti", 0.0362, 0.192, 0.6356], ["O", 0.8131, 0.6094, 0.7099], ["O", 0.2725, 0.0407, 0.8868], ["O", 0.4672, 0.4458, 0.6185], ["Ti", 0.3678, 0.4005, 0.9222], ["Hf", 0.0676, 0.3691, 0.8755], ["O", 0.4523, 0.0632, 0.8051], ["O", 0.0405, 0.5173, 0.7387], ["O", 0.1263, 0.0112, 0.7474], ["O", 0.6911, 0.0377, 0.5839], ["O", 0.863, 0.3184, 0.6975], ["O", 0.2704, 0.76, 0.524], ["Ti", 0.7951, 0.2767, 0.8255], ["Hf", 0.8111, 0.7051, 0.8311], ["N", 0.3596, 0.8357, 0.9651], ["O", 0.9254, 0.366, 0.4928], ["O", 0.2663, 0.9072, 0.7], ["O", 0.5442, 0.6842, 0.9471], ["O", 0.0775, 0.5549, 0.8746], ["O", 0.5797, 0.4842, 0.6874], ["O", 0.3399, 0.1734, 0.7326], ["O", 0.4351, 0.0589, 0.5514], ["Ti", 0.8641, 0.7559, 0.7323], ["O", 0.5704, 0.2397, 0.704], ["Ti", 0.1481, 0.6658, 0.546], ["Ti", 0.3019, 0.8717, 0.6416], ["O", 0.9203, 0.7135, 0.8852], ["N", 0.3464, 0.3734, 0.9802], ["N", 0.5768, 0.0732, 0.8762], ["Hf", 0.092, 0.0443, 0.8962], ["O", 0.5658, 0.7007, 0.7014], ["O", 0.1099, 0.255, 0.7397], ["Hf", 0.6072, 0.8644, 0.7276], ["O", 0.4628, 0.3255, 0.7856], ["Ti", 0.5179, 0.1941, 0.7584], ["Ti", 0.8796, 0.701, 0.5852], ["Ti", 0.4862, 0.3487, 0.6666], ["O", 0.871, 0.1519, 0.5179], ["O", 0.9312, 0.2403, 0.5999], ["Ti", 0.8334, 0.9746, 0.8059], ["Ti", 0.0586, 0.5504, 0.7975], ["Hf", 0.0501, 0.1484, 0.7921], ["N", 0.9147, 0.8169, 0.7904], ["O", 0.0766, 0.9751, 0.5151], ["O", 0.7114, 0.7259, 0.7674], ["O", 0.642, 0.6498, 0.6059], ["O", 0.4033, 0.9982, 0.6386], ["Ti", 0.8295, 0.3352, 0.9313], ["Ti", 0.0041, 0.3728, 0.7178], ["Ti", 0.0934, 0.6908, 0.9028], ["Ti", 0.0722, 0.9509, 0.5708], ["O", 0.8868, 0.8252, 0.9801], ["O", 0.7274, 0.1032, 0.6747], ["Hf", 0.881, 0.8656, 0.9165], ["O", 0.214, 0.1517, 0.6567], ["O", 0.3971, 0.9179, 0.4796], ["Ti", 0.3792, 0.731, 0.9198], ["Hf", 0.3403, 0.7379, 0.8189], ["O", 0.4072, 0.4084, 0.4941], ["Hf", 0.5673, 0.9261, 0.8341], ["O", 0.5246, 0.2855, 0.944], ["O", 0.9101, 0.978, 0.5813], ["O", 0.9951, 0.2993, 0.9361], ["O", 0.329, 0.5792, 0.9366], ["Ti", 0.0891, 0.9441, 0.6904], ["O", 0.4769, 0.5627, 0.5526], ["Ti", 0.081, 0.8593, 0.7831], ["Ti", 0.6651, 0.5846, 0.7292], ["O", 0.0902, 0.3874, 0.5676], ["Ti", 0.4466, 0.3906, 0.5565], ["O", 0.5001, 0.4818, 0.8864], ["O", 0.8411, 0.7959, 0.6282], ["O", 0.4587, 0.8015, 0.8658], ["O", 0.641, 0.3336, 0.8478], ["Ti", 0.2372, 0.2601, 0.7], ["O", 0.2639, 0.9394, 0.5794], ["O", 0.4716, 0.8358, 0.7808], ["O", 0.734, 0.486, 0.9379], ["O", 0.1284, 0.8854, 0.6366], ["N", 0.8457, 0.9086, 0.4892], ["O", 0.5736, 0.2939, 0.5515], ["O", 0.6798, 0.9601, 0.7813], ["O", 0.6763, 0.2125, 0.7757], ["Ti", 0.5187, 0.4537, 0.8161], ["Hf", 0.7897, 0.9647, 0.6384], ["Ti", 0.5827, 0.1301, 0.5508], ["O", 0.7279, 0.9539, 0.9405], ["O", 0.0922, 0.6575, 0.9624], ["O", 0.2505, 0.8854, 0.7988], ["O", 0.4062, 0.2643, 0.8722], ["N", 0.6409, 0.0866, 0.4976], ["O", 0.7885, 0.8755, 0.7069], ["O", 0.9177, 0.0384, 0.9107], ["O", 0.0277, 0.7687, 0.5639], ["O", 0.0342, 0.9822, 0.8252], ["Hf", 0.5127, 0.6137, 0.643], ["O", 0.3457, 0.377, 0.6901], ["Hf", 0.7921, 0.1846, 0.7274], ["O", 0.4106, 0.575, 0.8104], ["Ti", 0.566, 0.2368, 0.8898], ["O", 0.9748, 0.0533, 0.6661], ["Hf", 0.3142, 0.126, 0.5989], ["O", 0.4671, 0.2021, 0.6336], ["O", 0.1456, 0.6973, 0.7977], ["Ti", 0.6148, 0.5723, 0.9104], ["O", 0.7722, 0.7012, 0.5394], ["O", 0.9073, 0.2841, 0.7803], ["O", 0.6719, 0.6391, 0.8635], ["O", 0.6143, 0.618, 0.487], ["Hf", 0.016, 0.2543, 0.536], ["O", 0.1178, 0.1196, 0.5855], ["N", 0.8217, 0.1212, 0.8384], ["O", 0.3322, 0.2853, 0.5697], ["N", 0.5016, 0.0205, 0.7234], ["O", 0.1516, 0.2155, 0.502], ["Ti", 0.3859, 0.893, 0.5379], ["O", 0.5153, 0.8105, 0.5494]]}, "structure_after_r2scan": {"lattice_angstrom": [[11.355, 0.0, 0.0], [0.0, 11.355, 0.0], [0.0, 0.0, 30.773]], "sites_fractional": [["Ga", 0.9788, 0.9715, 0.4618], ["In", 0.2712, 0.2726, 0.4642], ["Ga", 0.0051, 0.4855, 0.4611], ["In", 0.2707, 0.7694, 0.4547], ["Ga", 0.5209, 0.0005, 0.4561], ["In", 0.7833, 0.2612, 0.4621], ["Ga", 0.5057, 0.5114, 0.4703], ["In", 0.7619, 0.749, 0.4662], ["P", 0.1262, 0.3757, 0.4136], ["P", 0.3944, 0.1329, 0.4177], ["P", 0.1112, 0.8713, 0.4145], ["P", 0.3946, 0.6238, 0.4164], ["P", 0.6199, 0.3747, 0.423], ["P", 0.899, 0.1249, 0.414], ["P", 0.6241, 0.8659, 0.4134], ["P", 0.8919, 0.6218, 0.4184], ["Ga", 0.0067, 0.2529, 0.3685], ["In", 0.2534, 0.0068, 0.3711], ["Ga", 0.9988, 0.7451, 0.3688], ["In", 0.2543, 0.5057, 0.369], ["Ga", 0.5059, 0.2544, 0.3709], ["In", 0.7533, 0.0032, 0.3699], ["Ga", 0.5035, 0.7514, 0.3686], ["In", 0.7497, 0.5002, 0.3721], ["P", 0.1144, 0.125, 0.3229], ["P", 0.3856, 0.375, 0.3229], ["P", 0.1144, 0.625, 0.3229], ["P", 0.3856, 0.875, 0.3229], ["P", 0.6144, 0.125, 0.3229], ["P", 0.8856, 0.375, 0.3229], ["P", 0.6144, 0.625, 0.3229], ["P", 0.8856, 0.875, 0.3229], ["Ga", 0.0, 0.0, 0.2767], ["In", 0.25, 0.25, 0.2767], ["Ga", 0.0, 0.5, 0.2767], ["In", 0.25, 0.75, 0.2767], ["Ga", 0.5, 0.0, 0.2767], ["In", 0.75, 0.25, 0.2767], ["Ga", 0.5, 0.5, 0.2767], ["In", 0.75, 0.75, 0.2767], ["P", 0.1144, 0.375, 0.2306], ["P", 0.3856, 0.125, 0.2306], ["P", 0.1144, 0.875, 0.2306], ["P", 0.3856, 0.625, 0.2306], ["P", 0.6144, 0.375, 0.2306], ["P", 0.8856, 0.125, 0.2306], ["P", 0.6144, 0.875, 0.2306], ["P", 0.8856, 0.625, 0.2306], ["Ga", 0.0, 0.25, 0.1845], ["In", 0.25, 0.0, 0.1845], ["Ga", 0.0, 0.75, 0.1845], ["In", 0.25, 0.5, 0.1845], ["Ga", 0.5, 0.25, 0.1845], ["In", 0.75, 0.0, 0.1845], ["Ga", 0.5, 0.75, 0.1845], ["In", 0.75, 0.5, 0.1845], ["P", 0.1144, 0.125, 0.1384], ["P", 0.3856, 0.375, 0.1384], ["P", 0.1144, 0.625, 0.1384], ["P", 0.3856, 0.875, 0.1384], ["P", 0.6144, 0.125, 0.1384], ["P", 0.8856, 0.375, 0.1384], ["P", 0.6144, 0.625, 0.1384], ["P", 0.8856, 0.875, 0.1384], ["Ga", 0.003, 0.9987, 0.0914], ["In", 0.2473, 0.2506, 0.0877], ["Ga", 0.9974, 0.4986, 0.0936], ["In", 0.2494, 0.7522, 0.0927], ["Ga", 0.495, 0.0045, 0.0909], ["In", 0.7502, 0.248, 0.0895], ["Ga", 0.4934, 0.5047, 0.0939], ["In", 0.745, 0.7531, 0.0924], ["P", 0.1076, 0.3886, 0.043], ["P", 0.3808, 0.1186, 0.04], ["P", 0.1192, 0.8763, 0.0452], ["P", 0.3831, 0.6282, 0.0464], ["P", 0.5974, 0.3769, 0.0486], ["P", 0.8939, 0.1224, 0.0425], ["P", 0.6066, 0.8746, 0.0441], ["P", 0.8834, 0.6234, 0.0483], ["Ga", 0.9804, 0.2785, 0.9975], ["In", 0.2551, 0.9811, 0.9899], ["Ga", 0.0033, 0.7447, 0.0047], ["In", 0.2372, 0.5259, 0.9962], ["Ga", 0.4583, 0.2856, 0.0011], ["In", 0.7696, 0.9739, 0.0036], ["Ga", 0.4765, 0.7635, 0.9985], ["In", 0.7423, 0.4961, 0.008], ["O", 0.8842, 0.5708, 0.8073], ["O", 0.0843, 0.4006, 0.8118], ["N", 0.0691, 0.3556, 0.661], ["O", 0.2076, 0.3766, 0.903], ["O", 0.3585, 0.7354, 0.6362], ["O", 0.8626, 0.3652, 0.8698], ["O", 0.8284, 0.3415, 0.9906], ["O", 0.0515, 0.8609, 0.9054], ["O", 0.1331, 0.0753, 0.9552], ["O", 0.1714, 0.5813, 0.5945], ["O", 0.2145, 0.1344, 0.7998], ["Ti", 0.0589, 0.4721, 0.6119], ["Ti", 0.527, 0.0724, 0.6689], ["O", 0.5997, 0.9229, 0.6596], ["O", 0.9261, 0.5633, 0.6045], ["Ti", 0.7862, 0.0134, 0.5285], ["O", 0.6144, 0.4977, 0.7786], ["Ti", 0.3214, 0.1379, 0.8436], ["O", 0.7214, 0.2149, 0.9173], ["Ti", 0.5941, 0.6663, 0.5442], ["N", 0.7396, 0.895, 0.8568], ["O", 0.8806, 0.0688, 0.7558], ["O", 0.088, 0.5808, 0.5004], ["O", 0.2365, 0.7304, 0.8786], ["O", 0.0099, 0.8152, 0.7189], ["Ti", 0.7308, 0.0596, 0.8912], ["O", 0.0593, 0.1925, 0.8573], ["Hf", 0.3045, 0.005, 0.7545], ["Ti", 0.0153, 0.1915, 0.6351], ["O", 0.7912, 0.6075, 0.7094], ["O", 0.2618, 0.0348, 0.8789], ["O", 0.4503, 0.452, 0.6136], ["Ti", 0.3543, 0.4009, 0.9219], ["Hf", 0.054, 0.3683, 0.8755], ["O", 0.4314, 0.0676, 0.8043], ["O", 0.0226, 0.5185, 0.7378], ["O", 0.1054, 0.0114, 0.7455], ["O", 0.6805, 0.0353, 0.5843], ["O", 0.8492, 0.3138, 0.6951], ["O", 0.2614, 0.7545, 0.5238], ["Ti", 0.7741, 0.276, 0.8241], ["Hf", 0.7949, 0.7031, 0.8309], ["N", 0.3545, 0.8348, 0.9642], ["O", 0.9215, 0.3682, 0.4909], ["O", 0.2468, 0.9078, 0.6993], ["O", 0.5359, 0.6822, 0.9457], ["O", 0.0604, 0.5543, 0.8722], ["O", 0.5546, 0.4865, 0.6869], ["O", 0.3208, 0.1773, 0.7303], ["O", 0.4188, 0.0515, 0.5516], ["Ti", 0.8453, 0.7543, 0.7316], ["O", 0.5477, 0.2451, 0.7025], ["Ti", 0.1382, 0.6637, 0.5455], ["Ti", 0.282, 0.8731, 0.6411], ["O", 0.899, 0.7097, 0.8849], ["N", 0.3325, 0.3718, 0.9798], ["N", 0.5674, 0.0761, 0.8753], ["Hf", 0.0836, 0.0397, 0.8965], ["O", 0.5471, 0.7043, 0.701], ["O", 0.0879, 0.2549, 0.737], ["Hf", 0.5896, 0.8673, 0.7279], ["O", 0.4404, 0.3268, 0.7865], ["Ti", 0.4977, 0.1991, 0.757], ["Ti", 0.8738, 0.7066, 0.5854], ["Ti", 0.467, 0.3517, 0.6626], ["O", 0.8531, 0.1555, 0.5158], ["O", 0.9128, 0.2373, 0.5986], ["Ti", 0.8199, 0.9738, 0.8057], ["Ti", 0.0397, 0.5489, 0.797], ["Hf", 0.0301, 0.1517, 0.7918], ["N", 0.8953, 0.8152, 0.7889], ["O", 0.0676, 0.9739, 0.5141], ["O", 0.6912, 0.7257, 0.7667], ["O", 0.6117, 0.6465, 0.604], ["O", 0.3849, 0.9983, 0.6383], ["Ti", 0.8142, 0.3415, 0.9274], ["Ti", 0.9872, 0.3747, 0.7152], ["Ti", 0.0803, 0.6904, 0.901], ["Ti", 0.058, 0.9513, 0.5698], ["O", 0.8824, 0.8307, 0.9795], ["O", 0.709, 0.1049, 0.6746], ["Hf", 0.8679, 0.8644, 0.9155], ["O", 0.1934, 0.1519, 0.655], ["O", 0.3839, 0.9141, 0.4792], ["Ti", 0.3682, 0.7313, 0.9187], ["Hf", 0.3251, 0.7415, 0.8181], ["O", 0.3906, 0.3938, 0.4925], ["Hf", 0.5511, 0.9303, 0.8334], ["O", 0.5157, 0.2904, 0.9439], ["O", 0.8968, 0.9749, 0.5791], ["O", 0.9805, 0.3074, 0.9367], ["O", 0.3197, 0.5797, 0.9363], ["Ti", 0.0684, 0.9435, 0.69], ["O", 0.4976, 0.5364, 0.5363], ["Ti", 0.0626, 0.8582, 0.7816], ["Ti", 0.644, 0.5868, 0.7296], ["O", 0.0729, 0.3843, 0.5661], ["Ti", 0.4368, 0.3786, 0.5536], ["O", 0.4831, 0.4837, 0.8849], ["O", 0.8265, 0.7965, 0.6286], ["O", 0.444, 0.8041, 0.8646], ["O", 0.6236, 0.3366, 0.8479], ["Ti", 0.2179, 0.2619, 0.6976], ["O", 0.2472, 0.9367, 0.5784], ["O", 0.4553, 0.8385, 0.7799], ["O", 0.7218, 0.487, 0.9374], ["O", 0.1105, 0.8872, 0.6357], ["N", 0.8383, 0.9111, 0.4871], ["O", 0.5615, 0.2819, 0.5492], ["O", 0.6631, 0.9622, 0.7809], ["O", 0.6555, 0.2154, 0.7748], ["Ti", 0.4991, 0.4558, 0.8162], ["Hf", 0.7743, 0.9662, 0.6386], ["Ti", 0.5682, 0.1178, 0.551], ["O", 0.7172, 0.9548, 0.9402], ["O", 0.0824, 0.659, 0.9606], ["O", 0.2318, 0.8846, 0.7959], ["O", 0.3913, 0.2646, 0.8736], ["N", 0.6245, 0.0642, 0.4996], ["O", 0.7712, 0.8745, 0.7063], ["O", 0.9058, 0.0358, 0.9083], ["O", 0.0195, 0.769, 0.563], ["O", 0.0128, 0.9825, 0.8213], ["Hf", 0.4902, 0.6167, 0.6446], ["O", 0.3246, 0.3792, 0.6845], ["Hf", 0.7743, 0.1857, 0.7273], ["O", 0.3934, 0.5786, 0.8089], ["Ti", 0.551, 0.2379, 0.8896], ["O", 0.9525, 0.0501, 0.6645], ["Hf", 0.297, 0.124, 0.5978], ["O", 0.4504, 0.2026, 0.6315], ["O", 0.1255, 0.697, 0.7976], ["Ti", 0.6008, 0.5707, 0.9089], ["O", 0.7636, 0.7056, 0.541], ["O", 0.8848, 0.2854, 0.7792], ["O", 0.6526, 0.6365, 0.8612], ["O", 0.62, 0.6335, 0.4822], ["Hf", 0.0043, 0.2481, 0.535], ["O", 0.0999, 0.1203, 0.5838], ["N", 0.809, 0.1241, 0.8374], ["O", 0.3163, 0.2782, 0.5667], ["N", 0.4838, 0.0249, 0.7232], ["O", 0.1351, 0.2079, 0.4992], ["Ti", 0.3726, 0.8882, 0.5375], ["O", 0.5022, 0.8021, 0.5469]]}, "definitions": "The barrier for holes is the channel's valence edge less the insulator's, and that for electrons is the insulator's conduction edge less the channel's. By our own rule, the glass's valence edge passes over one filled level for every 20 anions, which in oxides usually puts it 0.2 to 0.7 eV under the highest, and with nitrogen can put it further. Its conduction edge passes over up to as many empty levels that are spread over fewer than ten atoms.", "run_times": ["r²SCAN and HSE06 on the channel's crystal in our DFT code (8 atoms): 85 s on 16 vCPUs (Intel Xeon).", "melt, quench and vibrations of the glass with PET-MAD, 6 runs (105 atoms): 2,094 to 2,647 s each on 4 vCPUs (AMD EPYC).", "r²SCAN relaxation of the glass in our DFT code, 6 runs (105 atoms): 173 to 1,359 s each on 16 vCPUs (AMD EPYC, Intel Xeon).", "levels of the glass in our DFT code, once with HSE06 and twice with dielectric-dependent PBE0, 6 runs (105 atoms): 289 to 811 s each on 16 vCPUs (AMD EPYC, Intel Xeon).", "melt and quench of the insulator on the channel with PET-MAD, 10 runs (233 atoms): 1,089 to 1,307 s each on 16 vCPUs (AMD EPYC).", "r²SCAN relaxation of the stack in our DFT code, 10 runs (233 atoms): 223 to 897 s each on 16 vCPUs (AMD EPYC, Intel Xeon)."]}